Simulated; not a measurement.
{"reaction": "Hf(tBu)Cl3 → HfCl3 + tBu", "what": "Loss of tBu from (tert-butyl)trichlorohafnium as a radical, in the gas", "ligands": {"tBu": "tert-butyl"}, "about": "Each species is calculated as one uncharged molecule in vacuum, in its lowest form found, whatever its form in a real solid, liquid or vapour. Molecules are chosen to fill series, and some have never been made.", "series": ["Loss of tBu from M(tBu)Cl3 as a radical, in the gas", "Loss of X from HfCl3X as a radical, in the gas", "Loss of tBu from Hf(tBu)Z3 as a radical, in the gas"], "method": {"program": "The DFT code, in Gaussian basis sets, with all electrons and scalar relativity (X2C).", "structures": "Shapes, conformers and spins were searched with the learned potential OrbMol-v2. The lowest few of each spin were then relaxed in PBE0-D3(BJ), which also gave the harmonic vibrations. That used x2c-TZVPPall on C and H, and the energies' basis on other atoms.", "energies": "Single points on those structures, each with a search for lower electronic states, in x2c-TZVPPall (quadruple zeta from K on) with added diffuse functions, and with no counterpoise correction. Open shells are unrestricted, and so is a singlet where that lowers it. Each species has the spin that is lowest in ωB97M-V, which is the main method. ωB97M(2) is a double hybrid. Its second-order term can fail badly for a partly filled d shell, above all in the first row.", "CCSD(T)": "On restricted Hartree–Fock orbitals, in x2c-TZVPPall, plus MP2's change on going to x2c-QZVPPall with added diffuse functions. Hf to Hg instead have cc-pwCVTZ-PP and cc-pwCVQZ-PP, with core potentials. The valence is correlated, with any shells just under it, and the rest is frozen. It isn't extrapolated to a complete basis.", "thermal_terms": "An ideal gas at 1 bar, of rigid rotors with PBE0-D3(BJ)'s unscaled harmonic vibrations. The entropy of modes under about 100 cm⁻¹ is damped by Grimme's formula. Only one conformer counts, so entropies and free energies of floppy molecules are rough. All the methods share these terms, and the spin–orbit shift.", "charges_and_bond_orders": "Intrinsic charges and spin populations come from the DFT code's own form of intrinsic atomic orbitals, and bond orders are Wiberg–Mayer indices in similar orbitals.", "spin_orbit_coupling": "Its shift is that of self-consistent two-component PBE0, in a triple-zeta basis with spin–orbit core potentials on heavy atoms. A light degenerate radical has its first-order lowering instead, and a free F, Cl or Br atom has its hydride's shift plus that lowering (an atom's from the DFT code's built-in PBE atom)."}, "check_against_measurements": "This reaction counts as unchecked, as the check had too few cases like it. On 30 measured transition metals' bond enthalpies (nearly all to F, Cl or methyl, and none of them to Zr or Hf), ωB97M-V is off by a mean of 18 kJ/mol (4.8%), and passes the marks that were set beforehand.", "check_of_the_search": "Of 139 random reactions that were searched again, with 2.5 times the effort and other random starts, 0 of 263 species and 2 of 32 saddles came out over 4 kJ/mol lower. The largest fall in a barrier was 41 kJ/mol (13%). The reaction enthalpies moved by a mean of 0.1 kJ/mol (0.04%). That leaves out 1 whose repeat hadn't ended.", "products_less_reactants": {"enthalpy_at_298_K_kJ_per_mol": {"ωB97M-V": 278.8, "PBE0-D3(BJ)": 265.3, "r²SCAN-D4": 254.4, "ωB97M(2)": 287.8, "CCSD(T)": 284.0}, "agreement": "The 5 values agree on its sign. They span 33 kJ/mol, or 12% of ωB97M-V's.", "its_parts_kJ_per_mol": {"ωB97M-V electronic energy": 287.2, "spin–orbit shift": -0.3, "PBE0-D3(BJ) zero-point energy": -8.9, "heating to 298 K": 0.7}, "PBE0-D3(BJ)_entropy_at_298_K_J_per_mol_K": 189, "ωB97M-V_Gibbs_energy_at_1_bar_kJ_per_mol": {"298 K": 222, "500 K": 183, "700 K": 144}, "D3(BJ)_dispersion's_part_of_PBE0's_value_kJ_per_mol": 22.1}, "the_broken_bond_in_PBE0-D3(BJ)": {"ligand": "tBu", "distances_Å": {"Hf–C": 2.174}, "bond_order": 0.83, "relaxed_force_constant_N_per_m": 205, "ligand's_intrinsic_charge_e": -0.27, "ligand's_Bader_charge_e": -0.44, "electronic_energy_to_part_the_unrelaxed_fragments_kJ_per_mol": 322, "their_relaxation_afterwards_kJ_per_mol": {"the rest": -15, "the ligand": -33}}, "ceilings_on_the_rate": {"method": "A rough ceiling, as no path was searched: the equilibrium constant, times the rate at which the two products would rejoin if every collision of hard spheres 5 Å across did so, and at most kT/h. A barrier to rejoining, a change of spin or the need to line up makes the real rate lower, perhaps by powers of ten. It's the forward rate alone, in the high-pressure limit, so a small molecule at a reactor's pressure can be far slower, and a surface far faster. The rates aren't checked against measurements, and an error of 10 kJ/mol changes one 8-fold at 300 °C. The methods share their entropies, whose error can be tenfold too, and isn't in the spread.", "200 °C": {"log10_of_the_rate_per_s": {"ωB97M-V": -11.0, "PBE0-D3(BJ)": -9.5, "r²SCAN-D4": -8.3, "ωB97M(2)": -12.0, "CCSD(T)": -11.6}, "spread_across_methods_in_powers_of_ten": 3.7, "in_ωB97M-V": {"set_by": "the products' parting", "ΔH_kJ_per_mol": 277, "log10_of_the_prefactor_of_exp(−ΔH/RT)_per_s": 19.5}}, "300 °C": {"log10_of_the_rate_per_s": {"ωB97M-V": -5.7, "PBE0-D3(BJ)": -4.5, "r²SCAN-D4": -3.5, "ωB97M(2)": -6.5, "CCSD(T)": -6.2}, "spread_across_methods_in_powers_of_ten": 3.0, "in_ωB97M-V": {"set_by": "the products' parting", "ΔH_kJ_per_mol": 275, "log10_of_the_prefactor_of_exp(−ΔH/RT)_per_s": 19.4}}, "400 °C": {"log10_of_the_rate_per_s": {"ωB97M-V": -1.9, "PBE0-D3(BJ)": -0.9, "r²SCAN-D4": -0.1, "ωB97M(2)": -2.6, "CCSD(T)": -2.3}, "spread_across_methods_in_powers_of_ten": 2.6, "in_ωB97M-V": {"set_by": "the products' parting", "ΔH_kJ_per_mol": 274, "log10_of_the_prefactor_of_exp(−ΔH/RT)_per_s": 19.3}}}, "species": [{"species": "Hf(tBu)Cl3", "name": "(tert-butyl)trichlorohafnium", "formula": "C4H9Cl3Hf", "spin": "singlet", "starts_relaxed": {"by the learned potential": 16, "by DFT, until clearly higher": 1}, "in_PBE0-D3(BJ)": {"bonds_to_the_centre": [{"ligand": "tBu", "count": 1, "distances_Å": {"Hf–C": 2.174}, "bond_order": 0.83, "relaxed_force_constant_N_per_m": 205, "ligand's_intrinsic_charge_e": -0.27}, {"ligand": "Cl", "count": 3, "distances_Å": {"Hf–Cl": 2.32}, "bond_order": 1.04, "relaxed_force_constant_N_per_m": 236, "ligand's_intrinsic_charge_e": -0.33}], "angles_degrees": {"C–Hf–Cl": [105], "Cl–Hf–Cl": [113]}, "centre's_charge_e": {"intrinsic": 1.27, "Bader": 2.34}, "dipole_moment_D": 1.79, "highest_filled_level_eV": -7.22, "orbital_gap_eV": 5.63, "zero_point_energy_kJ_per_mol": 323.1, "entropy_at_298_K_J_per_mol_K": 471, "strongest_harmonic_infrared_bands_[cm⁻¹,km/mol]": [[389, 153], [1499, 37], [3000, 132], [3077, 52], [3112, 46]], "atoms_Å": "Hf 0.000 0.000 0.000; C -0.717 2.613 -1.362; C 0.411 1.584 -1.431; C 1.745 2.236 -1.069; C 0.483 0.971 -2.829; H -1.688 2.182 -1.618; H -0.800 3.073 -0.373; H -0.525 3.423 -2.078; H 1.729 2.691 -0.075; H 2.577 1.529 -1.106; H 1.972 3.037 -1.786; H 1.282 0.230 -2.917; H -0.456 0.494 -3.122; H 0.689 1.756 -3.568; Cl 1.770 -1.485 -0.217; Cl -2.040 -0.891 -0.655; Cl -0.073 1.054 2.065"}}, {"species": "HfCl3", "name": "hafnium trichloride", "formula": "Cl3Hf", "spin": "doublet", "⟨S²⟩_in_ωB97M-V": 0.751, "starts_relaxed": {"by the learned potential": 16, "by DFT, until clearly higher": 5}, "in_PBE0-D3(BJ)": {"bonds_to_the_centre": [{"ligand": "Cl", "count": 3, "distances_Å": {"Hf–Cl": 2.307}, "bond_order": 1.06, "relaxed_force_constant_N_per_m": 251, "ligand's_intrinsic_charge_e": -0.33}], "angles_degrees": {"Cl–Hf–Cl": [120]}, "centre's_charge_e": {"intrinsic": 1.0, "Bader": 1.93}, "centre's_intrinsic_spin_population": 1.05, "dipole_moment_D": 0.0, "highest_filled_level_eV": -6.13, "orbital_gap_eV": 3.63, "zero_point_energy_kJ_per_mol": 8.3, "entropy_at_298_K_J_per_mol_K": 347, "strongest_harmonic_infrared_bands_[cm⁻¹,km/mol]": [[393, 173]], "atoms_Å": "Hf 0.000 0.000 0.000; Cl 0.525 -2.243 0.124; Cl -2.089 0.659 -0.722; Cl 1.567 1.585 0.594"}}, {"species": "tBu", "name": "tert-butyl radical", "formula": "C4H9", "smiles": "C[C](C)C", "spin": "doublet", "⟨S²⟩_in_ωB97M-V": 0.754}], "run_times": ["search over shapes, conformers and spins, with the learned potential OrbMol-v2, 3 runs (4 to 17 atoms): 9 to 61 s each on 4 vCPUs (AMD EPYC).", "PBE0-D3(BJ) relaxations and vibrations, in the DFT code (17 atoms): 347 s on 8 vCPUs (AMD EPYC).", "single points in four functionals, with PBE0's charges and bond orders, in the DFT code (17 atoms): 222 s on 8 vCPUs (AMD EPYC).", "PBE0-D3(BJ) relaxations and vibrations, in the DFT code, 2 runs (4 to 13 atoms): 42 to 500 s each on 4 vCPUs (AMD EPYC).", "single points in four functionals, with PBE0's charges and bond orders, in the DFT code, 2 runs (4 to 13 atoms): 39 to 69 s each on 4 vCPUs (AMD EPYC).", "PBE0 single points without and with spin–orbit coupling, in the DFT code (17 atoms): 20 s on 8 vCPUs (AMD EPYC).", "CCSD(T) in a triple-zeta basis, and MP2 in a quadruple-zeta one, in the DFT code (17 atoms): 405 s on 32 vCPUs (AMD EPYC).", "PBE0 single points without and with spin–orbit coupling, in the DFT code, 2 runs (4 to 13 atoms): 26 to 28 s each on 4 vCPUs (AMD EPYC).", "CCSD(T) in a triple-zeta basis, and MP2 in a quadruple-zeta one, in the DFT code, 2 runs (4 to 13 atoms): 83 to 118 s each on 8 vCPUs (AMD EPYC).", "PBE0-D3(BJ) single points of the two unrelaxed fragments, in the DFT code (4 atoms): 14 s on 8 vCPUs (AMD EPYC)."]}